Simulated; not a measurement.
{"fragment": "SiH4", "formula": "SiH4", "covered_by": "(Cp)*, 7 in the cell, or 3.9 a nm²", "abbreviations": {"Cp": "cyclopentadienyl, C5H5"}, "face": "C54-TiSi₂(111)", "about": "Part of a network of reactions for the thermal atomic layer deposition of TiSi2 on itself. The slab was cut from the crystal at rev-vdW-DF2's lattice (a = 4.805, b = 8.267, c = 8.541 Å), and is 6.9 Å thick, with its lowest 42% of atoms held and Si outermost. In rev-vdW-DF2 it had the lowest surface energy of 26 endings of 9 low-index faces that aren't polar, each in its smallest cell, at chemical potentials midway between those of the film's equilibria with its two neighbouring solids. In rev-vdW-DF2's tests of this slab with Cl, CO and an adatom, a finer k-mesh than the energies' moved an energy of adsorption by up to 0.01 eV (1.1%), a wider cell (where the site was the same) by 0.006 eV (0.5%), and more held layers by 0.04 eV (3.5%), where the percentages are of those energies' mean size. The film is taken to be this form of the crystal, though it may grow in another, or be amorphous.", "method": "Plane-wave PAW DFT in our DFT code. rev-vdW-DF2 made the structures and vibrations, from starts that learned potentials proposed, and r²SCAN+rVV10, optB88-vdW and RPBE are single points on those structures. optB88-vdW is close kin to rev-vdW-DF2, so their agreement shows little. RPBE has no dispersion, so it binds large fragments too weakly, to the slab and to each other. A star marks what is adsorbed. Energies are electronic, with no zero-point energy unless they say so. PET-MAD ran with D3 dispersion. The slab is Ti32Si64, with its lowest 40 atoms held, in a cell of 1.82 nm² by 25 Å, with a dipole correction. Its k-mesh is 2×2 shifted for structures and 2×2 shifted for energies, which are extrapolated from a Gaussian smearing of 0.2 eV. Each energy had a search for lower electronic states. rev-vdW-DF2's also tested for a magnet, and the other methods have spin only where it found one. In a bond or a structure the slab's atoms are marked (s) and the layer's (l), and z is from the slab's highest atom under the layer alone. Atoms count as bonded within 1.22 times the sum of their covalent radii plus 0.1 Å, and hollows of different stacking aren't told apart. Wavenumbers are with the slab held still, so by the reduced mass the stretch of a bond to one of its atoms is too low, by up to about half where that atom is much the lighter. The layer is held still too, so the stretch of a heavy atom's bond to one of its light atoms can be several times too low. The layer's copies are spectators, and whatever the equation names is added to them. Every structure has that same count, which stay whole on the slab but are arranged anew, and its energy is taken against the layer alone, as its own search arranged it, which needn't be the lowest way. What is added can squeeze the spectators into the rest of a small cell, which can cost more than on a wide face at this coverage. Only a metal atom that is added, bare or in a complex, may bond to spectators, and not if one of its ligands is their like. Any other bond to one counts as another species, and so as another step. Whether such a layer would form, or last at a process's temperature, isn't tested here.", "the_layer_alone_in_rev-vdW-DF2": {"copies_by_their_bonds": {"C to 1 Si": 6, "C to 1 Si and 1 Ti; H to 1 Ti": 1}}, "known_errors": ["Against 9 binding energies of H, O and small molecules on Ru, Rh and Ir, derived from measurements, the mean absolute error was 0.33 eV (29% of the mean size) in rev-vdW-DF2, 0.49 (43%) in r²SCAN+rVV10, 0.33 (29%) in optB88-vdW and 0.29 (25%) in RPBE. In rev-vdW-DF2, all of them were too strong. RPBE's error is mostly that of NH₃ and two alkanes, which it binds too weakly or not at all. In rev-vdW-DF2, 7 differences between them of over 0.2 eV (0.61 on average) were 25% off, and 100% had the right sign. So rev-vdW-DF2 missed our pass mark (0.2 eV and 25%, with differences under 50% off and 85% right in sign). Trends between faces are barely tested. No measured case had a halogen, a precursor or a large ligand, or was on Mo or a compound.", "That check is of clean faces. Among spectators only two values were checked, water's binding among O on Ru and CO's barrier to burning among O on Rh (with 0.44 of a layer, against the measured 0.5), and the mean absolute error was 0.18 eV (20% of the mean size) in rev-vdW-DF2, 0.33 (37%) in r²SCAN+rVV10, 0.18 (21%) in optB88-vdW and 0.27 (30%) in RPBE. These are too few for a pass.", "A lower arrangement may exist. A fragment that is no step's reactant has seldom had such a start.", "Of 161 random states and tops on covered faces, a search twice as long from another seed found one lower by over 0.1 eV for 29 (18%), by 1.12 eV at most, and only a higher one for 25. It found one for 1 of the 2 that had none.", "In 14 random cases with no spin in the narrower cells, VASP's r²SCAN+rVV10 gave the saddles' heights over their two ends within 0.008 eV of this program's on average (1.0% of their mean size), and 0.04 eV at worst."], "search": "The learned potential PET-MAD relaxed 56 starts, and then 32 changes to the lowest. The starts brought the free molecule down onto the layer or into a hole in it, or took its poses from the clean face, so a lower form may lie behind a barrier. Some were set aside, as a spectator rose out of contact with the slab (6 starts); one of the slab's atoms left its site (3 starts); a spectator broke up (1 start). Another learned potential relaxed the lowest again. DFT relaxed 4 of the proposed structures.", "reaction": "SiH4(g) → SiH4*", "its_energy_eV": {"covered": {"rev-vdW-DF2": -0.27, "r²SCAN+rVV10": -0.26, "optB88-vdW": -0.35, "RPBE": 0.15, "range": "0.50 eV, 194% of their mean size (0.09 eV without RPBE)", "signs": "differ, but only by RPBE's"}}, "in_rev-vdW-DF2": {"bonded": "it lies clear of the slab", "bonds_to_the_slab_Å": "none, and the nearest contact is 3.66 Å", "own_bonds_Å": {"Si1–H2": 1.49, "Si1–H3": 1.49, "Si1–H4": 1.49, "Si1–H5": 1.49}, "bader_charge_e": 0.0, "bader_charges_e": {"Si1": 2.62, "H2": -0.66, "H3": -0.65, "H4": -0.66, "H5": -0.65}, "work_function_eV": {"the_layer_alone": 4.3, "with_it": 4.31}, "wavenumbers_cm-1": "45 53 59 104 127 201 871 879 885 940 946 2153 2179 2189 2190", "to_the_nearest_spectators_Å": ["H4–H(l) 2.40", "H4–H(l) 2.41", "H3–H(l) 2.45"], "structure_Å": "Si1 0.00 0.00 4.74; H2 -0.19 -1.31 5.42; H3 -1.25 0.80 4.86; H4 0.29 -0.25 3.30; H5 1.14 0.73 5.37; H(l) 2.13 0.53 1.97; H(l) -0.71 -1.63 1.60; H(l) -3.30 0.56 3.53"}, "notes": ["So that value says nothing of the layer's effect, and isn't given."], "run_times": ["a search for a fragment's layers with the learned potential PET-MAD (216 atoms): 9,488 s on 16 vCPUs (AMD EPYC).", "anneals by molecular dynamics, and relaxations with a learned potential, and not DFT (166 atoms): 108 s on one shared H100.", "relaxations with a learned potential, and not DFT, 2 runs (166 to 171 atoms): 2 to 3 s each on one shared H100.", "rev-vdW-DF2 relaxation of a slab in our DFT code, 8 runs (166 to 171 atoms): 254 to 1,021 s each on 16 vCPUs (AMD EPYC, Intel Xeon).", "rev-vdW-DF2 single point on a slab in our DFT code, with a search for lower electronic states, 4 runs (166 to 171 atoms): 70 to 353 s each on 16 vCPUs (AMD EPYC, Intel Xeon).", "a search for a fragment's poses with the learned potential PET-MAD (101 atoms): 196 s on 16 vCPUs (AMD EPYC).", "a search for a fragment's poses among spectators with the learned potential PET-MAD (171 atoms): 1,607 s on 16 vCPUs (Intel Xeon).", "r²SCAN+rVV10 single point on a slab in our DFT code, with a search for lower electronic states, 3 runs (166 to 171 atoms): 115 to 167 s each on 16 vCPUs (AMD EPYC, Intel Xeon).", "optB88-vdW single point on a slab in our DFT code, with a search for lower electronic states, 3 runs (166 to 171 atoms): 39 to 84 s each on 16 vCPUs (AMD EPYC, Intel Xeon).", "RPBE single point on a slab in our DFT code, with a search for lower electronic states, 3 runs (166 to 171 atoms): 37 to 42 s each on 16 vCPUs (AMD EPYC, Intel Xeon).", "rev-vdW-DF2 force constants of an adsorbate by finite differences in our DFT code (171 atoms): 1,533 s on 16 vCPUs (Intel Xeon).", "rev-vdW-DF2 relaxation with a molecule's height held in our DFT code, with the learned potential PET-MAD choosing the steps, 2 runs (171 atoms): 163 to 296 s each on 16 vCPUs (AMD EPYC, Intel Xeon)."]}